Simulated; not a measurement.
{"formula": "Mg5SeS4", "space_group": "I4/mmm", "property": "point defect", "of": {"defect": "Al on Mg's site", "site": ["Mg", "4e", 0, 0, 0.2003]}, "method": {"name": "HSE06 supercell at one k-point, with the atoms held where r²SCAN left them after a search in PBEsol, and corrected for its size", "program": "VASP 6.6.1, with our DFT code for the band gap and the permittivities, and pydefect 0.10.1 for the correction", "known_error": "Twenty donors' levels were 0.13 eV from measured ones on average, but the eight deeper than 0.1 eV were 0.3 off and the worst 1.2."}, "notes": ["Only the nearest neighbours are listed, so longer bonds may be left out.", "The remaining notes are on the crystal's structure and ground state.", "The gap in r²SCAN is typically 20 to 30% too narrow, by our tests."], "caution": "Some of these results are doubtful; see the notes after them.", "structure": {"cell": {"a": 3.722, "c": 26.274}, "sites": [["Mg", "2a", 0, 0, 0], ["Mg", "4e", 0, 0, 0.2003], ["Mg", "4e", 0, 0, 0.3964], ["Se", "2b", 0, 0, 0.5], ["S", "4e", 0, 0, 0.1018], ["S", "4e", 0, 0, 0.2989]], "relaxed_in": "r²SCAN", "starting_structure": "a calculated one from the Alexandria database"}, "values": {"host_band_gap_eV": 3.51, "stable_charges": null, "transition_levels": [{"charges": "+1/0", "above_valence_band_eV": null, "below_conduction_band_eV": null}, {"charges": "0/-1", "above_valence_band_eV": null, "below_conduction_band_eV": null}]}, "ground_state": {"method": "r²SCAN", "program": "our DFT code", "energy_above_hull_meV_per_atom": 13, "magnetic_order": "none"}, "notes_on_the_results": {"notes": ["Charges from +1 to −1 were calculated, in a supercell of 90 atoms whose images lie 11.2 Å apart. There, at one mean-value k-point, away from Γ, VASP relaxed 13 defect structures with PBEsol, and then, with r²SCAN, the best at each charge that the defect held. A relaxation stops, often at its first step in the second functional, once it is predicted to gain under 4 meV more in the first or 8 meV in the second, and that gain is counted. One that runs out of steps may have up to 50 meV left. The size correction (after Kumagai and Oba) uses a static permittivity of 15.5 to 15.9 by axis. Of three sites it is on the one that is lowest at a charge of +1, by 0.00 and 0.01 eV in PBEsol. Its other charges were started only there, and on another site its levels may differ.", "VASP then ran HSE06 on four of the defect's structures and on the perfect cell, with the atoms held. Those are the states that were stable in r²SCAN or might become so, and the hybrid hasn't tested any other charge. The valence-band top is the perfect cell's highest level, moved by r²SCAN's step from its k-point to the true top, and the gap of 3.5 eV is HSE06's by our DFT code.", "As the Fermi level rises through the gap, the defect's charge seems to go from +1 to 0, then −1. (+1/0) isn't settled: at a charge of 0, the study in r²SCAN, with self-interaction taken out, traps its electron, and the hybrid binds it less than that study does, and by under 0.6 eV if at all, on a structure from that study. Whatever that state's energy, the charges +1 and −1 cross 3.22 eV above the valence-band top and 0.30 eV below the conduction-band bottom, so the donor level is at least that deep. (0/−1) isn't settled: at a charge of 0, the study in r²SCAN, with self-interaction taken out, traps its electron, and the hybrid binds it less than that study does, and by under 0.6 eV if at all, on a structure from that study. The charge of −1 may not be stable at all, since the state at a charge of 0 may lie lower.", "Counting from the valence-band top, the study from r²SCAN's energies, in the same gap, has (+1/0) at 2.83 eV. That study's energy at a charge of 0 isn't plain r²SCAN's, whose self-interaction tends to spread a carrier. The trapped electron's energy is taken from its orbital, as calculated in the same structure without that carrier. Not all of that study's levels are settled.", "At a charge of +1, it has 6 S at 2.43 to 2.50 Å, where Mg had 6 S at 2.59 to 2.63 Å. At a charge of −1, it has 6 S at 2.69 to 2.74 Å, where Mg had 6 S at 2.59 to 2.63 Å.", "With self-interaction taken out, the study in r²SCAN traps an electron 0.68 eV from the conduction-band bottom, at a charge of 0. Methods can differ by half an eV or more on such a carrier, even on one structure.", "These further numbers aren't settled. A state at a charge of 0 isn't counted, since a carrier is bound less than in r²SCAN with its self-interaction taken out. If it is counted, then by HSE06's own states, at +1, 0 and −1, (+1/0) lies 0.33 eV below the conduction-band bottom, and (0/−1) lies 0.27 eV below the conduction-band bottom.", "No starting structure put a second electron into the first one's distortion, so a state with two may lie lower than any here, which would deepen its level or add one.", "HSE06 often makes so wide a gap too narrow, by a few tenths of an eV or, in the widest, by over 2 eV, so levels may lie further from one edge or both than is given, and one just inside the true gap may be missed."]}, "run_times": {"this_property": ["Our DFT code, r²SCAN single point (10 atoms, 49 k-points): 6 s on 4 vCPUs (AMD EPYC).", "Our DFT code, HSE06 single point with band energies (10 atoms, 25 k-points, bands at 4 k-points): 22 s on 16 vCPUs (AMD EPYC).", "Our DFT code, r²SCAN single point with band energies (10 atoms, 144 k-points, bands at 4 k-points): 6 s on 4 vCPUs (AMD EPYC).", "Our DFT code, r²SCAN DFPT Γ-point phonons, permittivity and Born charges with their ground state (10 atoms, 49 k-points, further k-points of its own for the field's response): 23 s on 16 vCPUs (Intel Xeon).", "pydefect, finite-size charge corrections, 19 runs: 2 to 5 s each on 4 vCPUs (AMD EPYC), summing to 58 s.", "Its runs, timed or not, include those on the perfect crystal, and the semilocal search for the defect's structures."]}}